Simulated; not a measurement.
{"formula": "Y2CoAs", "space_group": "Amm2", "property": "magnetic moments under pressure", "method": {"name": "r²SCAN, from cells of slightly less and more volume with the shape and atoms relaxed, at 0 K", "program": "dft", "known_error": "In our tests of r²SCAN on three strongly magnetic metals, the net moment's fall with pressure was within 12% of the measured one in two of them, but three times too small in YFe₂, and in 29 crystals whose d ln m/d ln V was 1 or more, another meta-GGA found no magnetic order in half, and typically differed by a factor of two in the rest."}, "notes": ["The remaining notes are on the crystal's structure and ground state.", "r²SCAN puts the magnetic metals Cr, Fe and Co too low in energy beside many of their compounds, so one that has been made can seem unstable, most of all where that element is among its competing phases.", "r²SCAN can give a metal moments that are too large, or that the real one lacks, and can choose the wrong order."], "caution": "The crystal's structure or ground state is in some doubt; see the notes after the results.", "values": {"log_moment_slope_with_log_volume": 0.93, "hydrostatic_bulk_modulus_GPa": 81.4}, "structure": {"cell": {"a": 4.09, "b": 3.946, "c": 10.733}, "sites": [["Y", "2a", 0, 0, 0], ["Y", "2b", 0.5, 0, 0.281], ["Co", "2a", 0, 0, 0.723], ["As", "2b", 0.5, 0, 0.5689]], "relaxed_in": "r²SCAN", "starting_structure": "a calculated one from the Alexandria database"}, "ground_state": {"method": "r²SCAN", "program": "dft", "energy_above_hull_meV_per_atom": 97, "magnetic_order": "antiferromagnetic"}, "notes_on_the_results": {"notes": ["With 2% less and more volume (steps of 0.02 in ln V), and the shape and atoms relaxed, in the same magnetic order, the pressure changes by +1.69 and −1.56 GPa, which is a bulk modulus of 81.4 GPa. Each 1% of volume changes a by 0.29%, b by 0.35% and c by 0.36%.", "The integral of the spin density's size, which is 0.60 μB per atom, changes by −1.93% when squeezed and by +1.81% when stretched, so d ln m/d ln V is 0.93.", "The remaining notes are on the crystal's structure and ground state.", "In its magnetic order, a distortion shifts atoms by up to 0.02 Å, which is averaged out in the structure that is given."]}, "run_times": {"this_property": ["r²SCAN relaxation in a fixed cell, 6 runs (16 atoms, 300 k-points, spin-polarised): from 87 s (1 step) to 4.0 min (4 steps) on 16 vCPUs (Intel Xeon), summing to 18 min."]}}